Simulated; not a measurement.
{"material": "amorphous AlPO₄ on GaN", "family": "amorphous insulators on GaN and silicon carbide", "design": {"channel": "GaN", "host": "Al", "guest": "P", "share": 0.5, "nitrogen": 0}, "what": "one cell of amorphous AlPO₄", "formula": "Al19O76P19", "method": "Quenched from the melt with the learned potential PET-MAD, which also gave the vibrations, and relaxed with its cell in r²SCAN (our DFT code). The gap with vibrations is from one snapshot, so its difference from the gap at rest is noisy. A gap is at Γ. It passes over one filled level for every 20 anions, and up to as many empty ones that are spread over fewer than ten atoms. The optical permittivity is from r²SCAN in VASP.", "check_against_measurements": {"summary": "Barriers for holes were compared with 18 photoemission values from three groups, mostly of simple oxides on GaN. A change of insulator within one group's values was 0.63 eV off, against 1.03 eV for predicting no change, but among the metal oxides alone it was hardly better than predicting no change. Barriers for electrons failed the same check (1.6 eV off, no better than no change), and oxynitrides, the interface's own dipole and the other properties are unchecked.", "properties": {"barrier for holes": {"bar": "missed, with an error in a change of 0.63 eV, where 0.5 was allowed and predicting no change gives 1.03", "least_change_taken_as_resolved": "0.65 eV"}}, "failed": {"barrier for electrons": "an error in a change of 1.63 eV, against a bar of 0.50 and 1.60 for predicting no change"}}, "known_limit": "Against 12 measured cases on GaN and SiC, ten of this method's conduction edges were within about 0.8 eV, as often high as low. MgO's was about 3 eV too low, and that of an oxide of Al and Ti 1.5 eV too high. So a change in the barrier for electrons between insulators was no better than predicting none.", "caveats": ["By our own rule, a cell is partly crystallised if its cations' strongest Bragg peak is over half a perfect crystal's. Glassy ones have 0.15 to 0.4 of it, and some lie between.", "The hybrid's gaps of these glasses can miss those of real films by about 2 eV either way. Silica's is 9.9 eV against a measured 8.9 (Afanas'ev and Stesmans, 2000), and MgO's barriers on GaN are 2.3 eV for holes and 0.1 for electrons, against a measured 1.2 and 2.8 (Supardan and colleagues, 2019)."], "quench_ps": 13.8, "partly_crystallised": false, "density_g_cm3": 2.282, "optical_permittivity_zz": 2.187, "gap_ev": {"r2scan": 5.24, "hse06": 6.327, "dielectric_dependent_pbe0": 9.228, "dielectric_dependent_pbe0_with_vibrations": 8.977}, "cations": {"Al": {"anions_around": 4.105, "median_bond_angstrom": 1.777}, "P": {"anions_around": 4.0, "median_bond_angstrom": 1.529}}, "largest_force_left_ev_angstrom": 0.021, "structure_from_learned_potential": {"lattice_angstrom": [[11.973, 0.0, 0.0], [0.0, 11.973, 0.0], [0.0, 0.0, 11.973]], "sites_fractional": [["P", 0.3781, 0.53, 0.721], ["Al", 0.4352, 0.7735, 0.9361], ["Al", 0.6453, 0.1244, 0.6851], ["Al", 0.9627, 0.9692, 0.3533], ["P", 0.4926, 0.944, 0.5136], ["O", 0.4452, 0.1118, 0.2919], ["O", 0.582, 0.2256, 0.6011], ["O", 0.4973, 0.8662, 0.6276], ["P", 0.8932, 0.5023, 0.0653], ["O", 0.5098, 0.8391, 0.8321], ["O", 0.5239, 0.2259, 0.1083], ["O", 0.2565, 0.1111, 0.1862], ["Al", 0.7983, 0.5787, 0.2699], ["O", 0.4509, 0.8805, 0.4191], ["O", 0.6669, 0.2233, 0.2992], ["O", 0.0278, 0.5021, 0.733], ["O", 0.3051, 0.5101, 0.2858], ["O", 0.735, 0.8676, 0.0707], ["O", 0.4719, 0.5495, 0.7957], ["Al", 0.0466, 0.5348, 0.588], ["O", 0.1041, 0.3711, 0.3346], ["P", 0.9146, 0.7343, 0.4581], ["Al", 0.6446, 0.3709, 0.3157], ["Al", 0.733, 0.9152, 0.4527], ["O", 0.3419, 0.2004, 0.7117], ["O", 0.5811, 0.3954, 0.0028], ["O", 0.3023, 0.6888, 0.44], ["O", 0.1834, 0.5582, 0.5498], ["O", 0.0105, 0.4091, 0.5181], ["Al", 0.2357, 0.3897, 0.261], ["O", 0.9751, 0.8268, 0.3938], ["P", 0.2311, 0.6245, 0.8876], ["P", 0.6621, 0.3077, 0.5424], ["O", 0.4081, 0.8668, 0.0545], ["O", 0.7557, 0.271, 0.9975], ["O", 0.6843, 0.6606, 0.2307], ["O", 0.9834, 0.6668, 0.5411], ["P", 0.8373, 0.994, 0.735], ["O", 0.4271, 0.0472, 0.5518], ["P", 0.4426, 0.772, 0.1331], ["O", 0.6546, 0.0316, 0.1784], ["P", 0.2637, 0.6598, 0.5566], ["O", 0.5992, 0.3777, 0.4567], ["P", 0.5034, 0.3511, 0.1044], ["P", 0.7071, 0.386, 0.9735], ["O", 0.1687, 0.316, 0.7193], ["O", 0.5151, 0.6571, 0.3492], ["O", 0.0672, 0.0428, 0.423], ["O", 0.1042, 0.352, 0.9312], ["P", 0.0394, 0.3207, 0.4307], ["P", 0.1619, 0.1087, 0.4723], ["O", 0.8365, 0.0584, 0.0593], ["O", 0.8952, 0.5885, 0.1569], ["O", 0.377, 0.597, 0.6101], ["O", 0.1827, 0.3564, 0.1239], ["O", 0.011, 0.1677, 0.0815], ["Al", 0.3246, 0.0687, 0.653], ["O", 0.8989, 0.6898, 0.7589], ["O", 0.2283, 0.7515, 0.6295], ["O", 0.3578, 0.4034, 0.683], ["O", 0.9478, 0.3945, 0.1003], ["O", 0.7194, 0.3825, 0.6301], ["O", 0.5429, 0.8119, 0.2096], ["O", 0.3221, 0.278, 0.3028], ["O", 0.5447, 0.4063, 0.2111], ["O", 0.1269, 0.2345, 0.4903], ["O", 0.6175, 0.9844, 0.5087], ["O", 0.8261, 0.8036, 0.5339], ["Al", 0.3659, 0.6325, 0.3221], ["P", 0.3229, 0.1517, 0.2803], ["Al", 0.5704, 0.1427, 0.2223], ["O", 0.9425, 0.2488, 0.4], ["O", 0.9316, 0.5438, 0.9527], ["O", 0.308, 0.7237, 0.8905], ["O", 0.8266, 0.0174, 0.3956], ["O", 0.7545, 0.2358, 0.4916], ["O", 0.1121, 0.6644, 0.8774], ["Al", 0.058, 0.3067, 0.0636], ["P", 0.2916, 0.309, 0.7512], ["Al", 0.8053, 0.1811, 0.3648], ["P", 0.6033, 0.7318, 0.2966], ["O", 0.1944, 0.066, 0.5867], ["O", 0.9162, 0.3072, 0.7784], ["O", 0.859, 0.0613, 0.8405], ["O", 0.5598, 0.0262, 0.7495], ["O", 0.9743, 0.9999, 0.2095], ["O", 0.8617, 0.1742, 0.2269], ["O", 0.3615, 0.9669, 0.7531], ["O", 0.8563, 0.6556, 0.3805], ["O", 0.267, 0.1032, 0.3987], ["O", 0.9423, 0.9368, 0.686], ["Al", 0.7582, 0.1432, 0.9143], ["Al", 0.8661, 0.8043, 0.6885], ["Al", 0.7781, 0.3324, 0.7542], ["P", 0.4826, 0.9255, 0.7445], ["O", 0.4868, 0.6859, 0.0464], ["O", 0.7248, 0.4271, 0.8565], ["O", 0.7765, 0.065, 0.6462], ["O", 0.2585, 0.5558, 0.7762], ["O", 0.3886, 0.3855, 0.0717], ["O", 0.3154, 0.3294, 0.8735], ["O", 0.7624, 0.8884, 0.7532], ["Al", 0.0468, 0.3618, 0.7935], ["Al", 0.2551, 0.3931, 0.9959], ["O", 0.7623, 0.4731, 0.0547], ["O", 0.6996, 0.2098, 0.7942], ["Al", 0.9855, 0.6071, 0.8306], ["O", 0.7642, 0.4459, 0.3022], ["P", 0.9253, 0.101, 0.1481], ["P", 0.7115, 0.9867, 0.0722], ["O", 0.352, 0.7271, 0.2081], ["O", 0.6702, 0.8094, 0.3726], ["O", 0.2471, 0.5413, 0.9814], ["O", 0.6606, 0.0475, 0.9708]]}, "structure_after_r2scan": {"lattice_angstrom": [[11.917, -0.077, -0.101], [-0.077, 11.509, 0.157], [-0.101, 0.157, 12.296]], "sites_fractional": [["P", 0.3786, 0.5395, 0.724], ["Al", 0.4373, 0.7789, 0.9465], ["Al", 0.6458, 0.1302, 0.6803], ["Al", 0.9624, 0.9707, 0.3578], ["P", 0.4976, 0.9354, 0.5277], ["O", 0.4421, 0.0941, 0.2868], ["O", 0.5917, 0.2309, 0.5867], ["O", 0.5049, 0.8561, 0.6414], ["P", 0.8944, 0.5139, 0.0624], ["O", 0.5202, 0.8354, 0.8437], ["O", 0.5227, 0.2237, 0.1102], ["O", 0.2423, 0.0879, 0.2013], ["Al", 0.8016, 0.5779, 0.2651], ["O", 0.4538, 0.8688, 0.4376], ["O", 0.659, 0.217, 0.3051], ["O", 0.0306, 0.4994, 0.7332], ["O", 0.3073, 0.5092, 0.2792], ["O", 0.719, 0.8564, 0.0648], ["O", 0.4736, 0.559, 0.7973], ["Al", 0.0487, 0.5263, 0.5899], ["O", 0.108, 0.374, 0.3328], ["P", 0.9115, 0.7262, 0.4586], ["Al", 0.6448, 0.3719, 0.3107], ["Al", 0.7327, 0.913, 0.4531], ["O", 0.3443, 0.1971, 0.72], ["O", 0.5813, 0.3984, 0.9999], ["O", 0.2991, 0.6834, 0.4373], ["O", 0.1863, 0.5539, 0.5572], ["O", 0.0137, 0.4019, 0.5129], ["Al", 0.2361, 0.3854, 0.2556], ["O", 0.972, 0.8216, 0.3936], ["P", 0.2299, 0.6349, 0.8827], ["P", 0.6734, 0.3201, 0.5339], ["O", 0.412, 0.879, 0.0565], ["O", 0.756, 0.2731, 0.9899], ["O", 0.6824, 0.6588, 0.2324], ["O", 0.9817, 0.658, 0.5409], ["P", 0.8336, 0.9957, 0.7349], ["O", 0.4333, 0.0429, 0.5624], ["P", 0.4374, 0.7798, 0.1382], ["O", 0.6535, 0.0259, 0.1756], ["P", 0.2637, 0.6631, 0.5533], ["O", 0.6098, 0.3945, 0.4492], ["P", 0.505, 0.3541, 0.1015], ["P", 0.7068, 0.3929, 0.9681], ["O", 0.1669, 0.3092, 0.7267], ["O", 0.513, 0.6532, 0.3467], ["O", 0.0733, 0.0321, 0.4294], ["O", 0.103, 0.3504, 0.9323], ["P", 0.0462, 0.3161, 0.4264], ["P", 0.1702, 0.0998, 0.4757], ["O", 0.8335, 0.048, 0.0638], ["O", 0.8941, 0.6002, 0.1528], ["O", 0.3789, 0.6077, 0.6136], ["O", 0.1833, 0.355, 0.1213], ["O", 0.0039, 0.1676, 0.0849], ["Al", 0.3295, 0.063, 0.6589], ["O", 0.8902, 0.681, 0.7501], ["O", 0.2264, 0.7636, 0.6131], ["O", 0.3554, 0.4078, 0.6903], ["O", 0.9496, 0.402, 0.0983], ["O", 0.727, 0.3934, 0.625], ["O", 0.5412, 0.8171, 0.2121], ["O", 0.3222, 0.2679, 0.2949], ["O", 0.5485, 0.4117, 0.2039], ["O", 0.1379, 0.2315, 0.4857], ["O", 0.6231, 0.9782, 0.5193], ["O", 0.825, 0.7994, 0.5314], ["Al", 0.3627, 0.6355, 0.3217], ["P", 0.3194, 0.1353, 0.283], ["Al", 0.5674, 0.1346, 0.2224], ["O", 0.9525, 0.2371, 0.3915], ["O", 0.9359, 0.5588, 0.9539], ["O", 0.3088, 0.7373, 0.892], ["O", 0.8264, 0.02, 0.3979], ["O", 0.7679, 0.2537, 0.4825], ["O", 0.1116, 0.6765, 0.8647], ["Al", 0.0556, 0.3089, 0.0625], ["P", 0.2913, 0.3072, 0.7579], ["Al", 0.806, 0.1857, 0.3606], ["P", 0.6025, 0.731, 0.2957], ["O", 0.2007, 0.0589, 0.5899], ["O", 0.9104, 0.3077, 0.7859], ["O", 0.8486, 0.0548, 0.8437], ["O", 0.5653, 0.0279, 0.7514], ["O", 0.969, 0.0003, 0.2181], ["O", 0.85, 0.1776, 0.2216], ["O", 0.3678, 0.9578, 0.7586], ["O", 0.851, 0.6447, 0.3843], ["O", 0.2756, 0.0923, 0.4061], ["O", 0.9401, 0.9383, 0.6921], ["Al", 0.7491, 0.1443, 0.9073], ["Al", 0.8601, 0.8022, 0.6819], ["Al", 0.7748, 0.343, 0.7535], ["P", 0.4905, 0.92, 0.7523], ["O", 0.4746, 0.6849, 0.0592], ["O", 0.7211, 0.438, 0.8532], ["O", 0.7818, 0.0798, 0.6492], ["O", 0.2598, 0.5675, 0.7753], ["O", 0.3896, 0.3895, 0.0679], ["O", 0.3148, 0.3282, 0.877], ["O", 0.7543, 0.8864, 0.7402], ["Al", 0.046, 0.3558, 0.7978], ["Al", 0.2546, 0.3931, 0.995], ["O", 0.7634, 0.4821, 0.0467], ["O", 0.6915, 0.2173, 0.7902], ["Al", 0.9851, 0.6083, 0.8252], ["O", 0.7721, 0.4357, 0.2887], ["P", 0.9168, 0.1004, 0.1512], ["P", 0.7058, 0.9815, 0.0711], ["O", 0.3453, 0.7422, 0.2139], ["O", 0.6707, 0.8102, 0.3697], ["O", 0.242, 0.5463, 0.9749], ["O", 0.6545, 0.0492, 0.9728]]}, "run_times": ["r²SCAN and HSE06 on the channel's crystal in our DFT code (4 atoms): 11 s on 16 vCPUs (Intel Xeon).", "melt, quench and vibrations of the glass with PET-MAD, 6 runs (114 atoms): 1,860 to 2,666 s each on 4 vCPUs (AMD EPYC, Intel Xeon).", "r²SCAN relaxation of the glass in our DFT code, 6 runs (114 atoms): 264 to 468 s each on 16 vCPUs (AMD EPYC, Intel Xeon).", "levels of the glass in our DFT code, once with HSE06 and twice with dielectric-dependent PBE0, 6 runs (114 atoms): 201 to 422 s each on 16 vCPUs (AMD EPYC).", "melt and quench of the insulator on the channel with PET-MAD, 10 runs (297 atoms): 1,258 to 1,915 s each on 16 vCPUs (AMD EPYC).", "r²SCAN relaxation of the stack in our DFT code, 10 runs (387 atoms): 338 to 1,121 s each on 16 vCPUs (AMD EPYC, Intel Xeon)."]}